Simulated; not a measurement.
{"formula": "Nb2O5", "space_group": "C2/m", "property": "lattice thermal conductivity", "of": {"temperature_K": 300}, "method": {"name": "harmonic phonons by finite displacements in r²SCAN", "program": "Our DFT code for the forces and phonopy 4.13 for the interpolation, with our own scripts for the force constants and sums", "known_error": "In our tests of r²SCAN, 11 of 136 crystals with a measured structure had an imaginary mode, and in 7 crystals whose lowest mode was at 20i to 73i cm⁻¹, VASP's lay within 9 cm⁻¹ of it."}, "notes": ["Wavevectors q are in the reciprocal axes of the conventional cell.", "The remaining notes are on the crystal's structure and ground state.", "The gap in r²SCAN is typically 20 to 30% too narrow, by our tests."], "caution": "Some of these results are doubtful; see the notes after them.", "structure": {"cell": {"a": 28.752, "b": 3.8, "c": 17.712, "beta": 125.08}, "sites": [["Nb", "4i", 0.0203, 0, 0.3707], ["Nb", "4i", 0.0613, 0, 0.1015], ["Nb", "4i", 0.0751, 0, 0.9024], ["Nb", "4i", 0.1122, 0, 0.6332], ["Nb", "4i", 0.1548, 0, 0.3714], ["Nb", "4i", 0.2079, 0, 0.9021], ["Nb", "4i", 0.2476, 0, 0.6325], ["Nb", "4i", 0.3417, 0, 0.8994], ["O", "4i", 0.015, 0, 0.9403], ["O", "4i", 0.0246, 0, 0.7828], ["O", "4i", 0.0522, 0, 0.6481], ["O", "4i", 0.0652, 0, 0.5004], ["O", "4i", 0.0919, 0, 0.3687], ["O", "4i", 0.102, 0, 0.2238], ["O", "4i", 0.1298, 0, 0.0742], ["O", "4i", 0.1447, 0, 0.9132], ["O", "4i", 0.1689, 0, 0.7802], ["O", "4i", 0.1875, 0, 0.6371], ["O", "4i", 0.2082, 0, 0.5012], ["O", "4i", 0.23, 0, 0.3581], ["O", "4i", 0.2734, 0, 0.0615], ["O", "4i", 0.2855, 0, 0.9148], ["O", "4i", 0.3041, 0, 0.7764], ["O", "4i", 0.3311, 0, 0.6404], ["O", "4i", 0.3764, 0, 0.3557], ["O", "4i", 0.4114, 0, 0.0551], ["O", "4i", 0.4255, 0, 0.9113], ["O", "4i", 0.4808, 0, 0.6472]], "relaxed_in": "r²SCAN", "starting_structure": "a calculated one from the Materials Project"}, "values": {"conductivity_W_per_m_K": null}, "ground_state": {"method": "r²SCAN", "program": "our DFT code", "energy_above_hull_meV_per_atom": 0, "magnetic_order": "none"}, "notes_on_the_results": {"notes": ["No conductivity was calculated, since the Boltzmann equation needs every phonon to be real.", "There are imaginary modes at 4 of the 6 wavevectors that were calculated. The lowest calculated mode is 83i cm⁻¹ at q = (0, 0, 1/2). It has 89% of its kinetic energy on Nb and 11% on O, and moves the atoms mostly along b. Nb moves furthest. So the crystal would distort at 0 K, unless zero-point motion prevents it. Heat can make such a structure stable, which harmonic phonons can't show."]}, "run_times": {"this_property": ["Our DFT code, r²SCAN single point, 449 runs: from 37 s (56 atoms, 40 k-points) to 4.2 min (112 atoms, 20 k-points) on 16 vCPUs, summing to 13 h.", "Our DFT code, r²SCAN DFPT permittivity and Born charges with their ground state (56 atoms, 40 k-points, further k-points of its own for the field's response): 1.8 min on 16 vCPUs (AMD EPYC).", "phonopy, phonon spectrum and thermal properties from given force constants (56 atoms): 47 s on 4 vCPUs (AMD EPYC).", "phonopy, phonon density of states from given force constants (56 atoms): 17 s on 4 vCPUs (AMD EPYC).", "Together these used 202 vCPU-hours."]}}